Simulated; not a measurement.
{"formula": "Na3InU3Se8", "space_group": "R-3m", "property": "magnetic ground state among collinear orders", "method": {"name": "r²SCAN+rVV10", "program": "dft", "known_error": "On compounds of Ce, Yb and the actinides in our tests, it told rightly whether a magnet has a net moment or is an antiferromagnet in 29 of 41, and gave moments to 30 of 43 that have no magnetic order. Its competing phases and elements may have used any of our builds. Put on one zero, their energies agreed within 0.13 meV per atom in nine of ten, but about one magnetic run in fifty ended in another state."}, "notes": ["The moments are spins alone, and a site's is that within a sphere whose radius is about 0.4 of its atom's shortest bond.", "A label such as Se1 counts that element's sites, in the structure's order.", "The values with spin–orbit coupling rest on a further run, with no atom moved and the spins started along c. All the others leave it out. A small change in an actinide's spin doesn't show that the coupling matters little.", "The polarisation is averaged over about 0.1 eV.", "A partly filled 5f shell has several states in r²SCAN, and a calculation can end in one that is up to 0.1 eV per atom above the lowest, with another gap and another ranking of the magnetic orders.", "The moments on uranium are the spins alone, without the orbital moment, which opposes the spin and is usually as large or larger. The real moments on uranium, and their order, may be quite different, or they may vanish.", "r²SCAN+rVV10 can give a metal moments that are too large, or that the real one lacks, and can choose the wrong order."], "caution": "Some of these results are doubtful; see the notes after them.", "values": {"magnetic_order": "ferromagnetic", "kind_of_order_is_decided_in_this_method": false, "net_moment_μB_per_formula_unit": 7.88, "magnetisation_T": 0.22, "site_moments_μB": {"In": 0.04, "U": 2.4, "Se1": -0.06, "Se2": -0.05}, "spin_polarisation_at_fermi_level_percent": 82, "with_spin_orbit": {"sizes_of_spin_moments_μB": {"U": 2.27}, "net_spin_moment_μB_per_formula_unit": 7.54}, "without_it_on_the_same_k_points": {"sizes_of_spin_moments_μB": {"U": 2.42}, "net_spin_moment_μB_per_formula_unit": 7.88}, "list_of_orders": [{"order": "parallel spins", "energy_meV_per_magnetic_atom": 0}, {"order": "spins opposed in none of the U–U pairs at 4.14 Å and all at 7.28 Å", "energy_meV_per_magnetic_atom": 0.8}, {"order": "spins opposed in 1/3 of the U–U pairs at 4.14 Å and 5/6 at 7.28 Å", "energy_meV_per_magnetic_atom": 57}, {"order": "spins opposed in 1/3 of the U–U pairs at 4.14 Å and 2/3 at 7.28 Å", "energy_meV_per_magnetic_atom": 61}]}, "structure": {"cell": {"a": 8.28, "c": 20.634}, "sites": [["Na", "9d", 0.5, 0, 0.5], ["In", "3a", 0, 0, 0], ["U", "9e", 0.5, 0, 0], ["Se", "6c", 0, 0, 0.2539], ["Se", "18h", 0.1701, 0.8299, 0.5895]], "relaxed_in": "r²SCAN+rVV10", "starting_structure": "a calculated one from the Alexandria database"}, "ground_state": {"method": "r²SCAN+rVV10", "program": "dft", "energy_above_hull_meV_per_atom": 37}, "notes_on_the_results": {"notes": ["By their coarse meshes of k-points, the list's energies can be several meV off.", "The magnetic order is undecided, since the lowest states are too close to rank with confidence. One of them has opposed spins and no net moment, and the values are for another.", "This is the lowest state found from eight collinear starts. The list's distances and energies, per U, are from rougher runs with fewer k-points, on the structure relaxed from parallel spins. With the full k-points, and relaxed only where that promised a gain, the best other state lies within 0.1 meV per U of it. The list leaves out further states, from +70 up.", "It isn't a half-metal: the minority spin has a gap of 1.39 eV, but the Fermi level lies 0.28 eV above it. r²SCAN puts the filled 5f levels of uranium too high and the empty ones too low, which can close a gap, and then makes its magnetic order and spin polarisation unreliable."]}}